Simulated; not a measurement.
{"formula": "PbZn2F6", "space_group": "P-31m", "property": "refractive index and optical absorption", "method": {"name": "r²SCAN by independent particles, moved to HSE06's gap, without excitons, local fields, phonons or spin–orbit coupling", "program": "dft", "known_error": "In our tests on 54 crystals with direct gaps over 1.2 eV, it missed the refractive index measured below the gap by 3% on average, while Abbe numbers were about a quarter too high, and absorption near the edge was often only half the measured."}, "notes": ["If p, d or f levels of Pb form a band edge, spin–orbit coupling mixes them, which can shrink the spread between polarisations.", "The onsets share the error of HSE06's gap. In our tests on ten halides of Tl or Pb, HSE06 without spin–orbit coupling missed the measured gap by 0.3 eV on average, either way.", "In our tests on five halides of Tl or Pb, HSE06's gap with the coupling was 0.4 to 1.0 eV narrower than the measured one.", "Coordinates of k are in the reciprocal axes of the conventional cell.", "The remaining notes are on the crystal's structure and ground state.", "Without spin–orbit coupling, the gap in r²SCAN of a halide of Tl or Pb is typically about 10% too narrow.", "With spin–orbit coupling a gap in r²SCAN is usually too narrow, so it needn't be nearer the real one than the gap without."], "caution": "Some of these results are doubtful; see the notes after them.", "values": {"refractive_index_at_long_wavelengths": 1.61, "electronic_permittivity": 2.6, "refractive_index_at_589_nm": 1.63, "refractive_index_at_589_nm_by_polarisation": {"across c": 1.63, "along c": 1.64}, "birefringence_at_long_wavelengths": 0.005, "birefringence_at_589_nm": 0.006, "abbe_number": 45, "onset_of_direct_absorption_at_1_per_μm_eV": 6.16, "onset_above_band_gap_eV": 0.48, "onset_of_direct_absorption_at_10_per_μm_eV": 6.41, "direct_absorption_at_589_nm_per_μm": 0, "efficiency_of_an_ideal_solar_cell_0.5_μm_thick_by_direct_absorption_percent": 0.0}, "structure": {"cell": {"a": 5.344, "c": 5.24}, "sites": [["Pb", "1a", 0, 0, 0], ["Zn", "2d", "1/3", "2/3", 0.5], ["F", "6k", 0.3683, 0, 0.2871]], "relaxed_in": "r²SCAN", "starting_structure": "a calculated one from the Alexandria database"}, "ground_state": {"method": "r²SCAN", "program": "dft", "energy_above_hull_meV_per_atom": 10, "magnetic_order": "none"}, "notes_on_the_results": {"notes": ["Every transition is moved up by 1.02 eV, which makes the least direct gap 6.16 eV, as in HSE06. The band gap in HSE06 is 5.68 eV, and without phonons nothing is absorbed between the two.", "The transition across r²SCAN's least direct gap, at a point near k = (0.08, 0, 0.5), is allowed: its Kane energy 2|p|²/m is 2.22 eV, as a mean over polarisations (0.00 across c and 6.7 along c).", "Some polarisation reaches 1 per μm at 6.16 eV, and at 6.38 eV all of them do, a spread of 0.22 eV. By axis, it is first reached at 6.38 eV across c and 6.16 eV along c.", "Up to 13 eV, the mean ε₂, smoothed by 0.1 eV, has peaks of 2.1 at 6.8 eV, 2.9 at 7.9 eV and 2.9 at 8.7 eV.", "Spin–orbit coupling, which is left out, narrows the least direct gap by 0.42 eV, and may move the onsets by as much."]}, "run_times": {"this_property": ["HSE06 single point with band energies (9 atoms, 4×4×4 k-mesh, bands at 3 k-points): 9 s on 16 vCPUs (Intel Xeon Platinum 8488C).", "r²SCAN single point with independent-particle optics (9 atoms, 150 k-points, 69 bands, k·p interpolation between the k-points): 23 s on 4 vCPUs (Intel Xeon).", "r²SCAN single point with independent-particle optics (9 atoms, 150 k-points, 1 k-point for the optics, 18 empty bands): 8 s on 4 vCPUs (Intel Xeon).", "Together these used 4.5 vCPU-minutes."]}}